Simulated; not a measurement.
{"formula": "LiAlSiO4·H2O", "space_group": "Pna2_1", "property": "Seebeck coefficient against doping and temperature", "of": {"carriers": "holes"}, "method": {"name": "Boltzmann equation at a constant relaxation time, on HSE06's bands with spin–orbit coupling, as our own script fitted them to its levels and r²SCAN's", "program": "The DFT code and BoltzTraP2 26.3.1", "known_error": "In our only tests with gaps over 1 eV in r²SCAN, on three oxides and TiCoSb, whose gaps reach 2.2 eV, it fell short of all 14 measured coefficients, typically by a third. Our checks add no k-points between the lines that a note describes, so a value can occasionally be off by several times what they show, above all where many bands cross near an edge, as in a supercell."}, "notes": ["Each mass is that of one parabolic band with as many holes and the same conductivity or Seebeck coefficient.", "The values without an axis are for grains of all orientations side by side.", "While one sign of carrier conducts, the coefficient depends on how the relaxation time changes with energy, and not on its length. The second set of values has scattering in proportion to the density of states, which in doped crystals missed measurements by more, nearly always falling short, and sometimes had the wrong sign.", "Doping only moves the Fermi level in the static crystal's bands, which is crude at 10²¹ per cm³. Phonon drag and polarons are left out, and whether the crystal can be so doped or so heated isn't calculated.", "The remaining notes are on the crystal's structure and ground state.", "The gap in r²SCAN is typically 20 to 30% too narrow, by our tests."], "caution": "Some of these results are doubtful; see the notes after them.", "values": {"net_doping_per_cm3": [1e+18, 1e+19, 1e+20, 1e+21], "seebeck_coefficient_microvolt_per_K": {"300 K": [762, 563, 365, 170], "600 K": [819, 621, 423, 225], "900 K": [850, 652, 454, 255]}, "seebeck_coefficient_with_scattering_by_density_of_states_microvolt_per_K": {"300 K": [721, 522, 326, 142], "600 K": [818, 620, 422, 232], "900 K": [877, 679, 481, 287]}, "seebeck_coefficient_by_axis_microvolt_per_K": {"a": {"300 K": [770, 572, 373, 176], "600 K": [824, 626, 427, 229], "900 K": [856, 657, 459, 261]}, "b": {"300 K": [737, 538, 341, 152], "600 K": [816, 618, 420, 225], "900 K": [851, 652, 454, 257]}, "c": {"300 K": [751, 553, 355, 161], "600 K": [801, 603, 404, 205], "900 K": [825, 627, 428, 228]}}, "conductivity_over_relaxation_time_1e18_per_ohm_m_s": {"300 K": [0.0039, 0.039, 0.39, 3.5], "600 K": [0.0026, 0.026, 0.26, 2.5], "900 K": [0.0021, 0.021, 0.21, 2.0]}, "conductivity_over_relaxation_time_by_axis_1e18_per_ohm_m_s": {"a": {"300 K": [0.0078, 0.078, 0.77, 7.2], "600 K": [0.0056, 0.055, 0.55, 5.2], "900 K": [0.0046, 0.046, 0.46, 4.4]}, "b": {"300 K": [0.0018, 0.018, 0.17, 1.4], "600 K": [0.0011, 0.011, 0.11, 0.98], "900 K": [0.00086, 0.0086, 0.086, 0.82]}, "c": {"300 K": [0.0021, 0.021, 0.21, 1.8], "600 K": [0.0013, 0.013, 0.13, 1.2], "900 K": [0.00095, 0.0094, 0.094, 0.88]}}, "fermi_level_below_the_valence_band_top_eV": {"300 K": [-0.17, -0.11, -0.05, 0.02], "600 K": [-0.4, -0.28, -0.16, -0.03], "900 K": [-0.64, -0.46, -0.28, -0.09]}, "conductivity_mass_in_electron_masses": {"300 K": [7.2, 7.2, 7.3, 8.1], "600 K": [11, 11, 11, 11], "900 K": [13, 13, 13, 14]}, "seebeck_mass_in_electron_masses": {"300 K": [8.0, 8.0, 7.9, 7.4], "600 K": [6.2, 6.2, 6.2, 5.9], "900 K": [5.3, 5.3, 5.3, 5.1]}, "highest_power_factor_over_relaxation_time_1e10_W_per_m_K2_s": {"300 K": 10, "600 K": 12, "900 K": 13}, "doping_at_that_power_factor_per_cm3": {"300 K": 9e+20, "600 K": 1e+21, "900 K": 1e+21}, "seebeck_coefficient_at_that_power_factor_microvolt_per_K": {"300 K": 183, "600 K": 225, "900 K": 255}, "gap_of_these_bands_eV": 6.69}, "structure": {"cell": {"a": 10.466, "b": 8.123, "c": 4.961}, "sites": [["Li", "4a", 0.1908, 0.1859, 0], ["Al", "4a", 0.1548, 0.5853, 0.0062], ["H", "4a", 0.0188, 0.9529, 0.6235], ["H", "4a", 0.0254, 0.8307, 0.3738], ["Si", "4a", 0.1441, 0.3752, 0.5073], ["O", "4a", 0.0234, 0.0816, -0.0418], ["O", "4a", 0.0041, 0.6662, 0.0691], ["O", "4a", 0.1725, 0.399, 0.1866], ["O", "4a", 0.1839, 0.5449, 0.6639], ["O", "4a", 0.2306, 0.2247, 0.6223]], "relaxed_in": "r²SCAN", "starting_structure": "a calculated one from the Materials Project"}, "ground_state": {"method": "r²SCAN", "program": "dft", "energy_above_hull_meV_per_atom": 5, "magnetic_order": "none"}, "notes_on_the_results": {"notes": ["The holes are so heavy that they may hop rather than move in bands, which the calculation assumes.", "The bands are r²SCAN's, corrected by a fit to HSE06's own levels at 36 k-points. Near the edges the fit misses a point that is left out of it by about 1 meV, on average.", "The bands have a gap of 6.69 eV, against a gap of 5.54 eV in r²SCAN with spin–orbit coupling.", "Within 0.3 eV of their top, the valence bands have maxima at the zone-boundary point k = (0, 0.5, 0.5) (one valley, shared by 2 bands), at the zone-boundary point k = (0.5, 0, 0.5) (one valley, 0.16 eV lower) and at the zone-boundary point k = (0.5, 0.5, 0) (one valley, 0.20 eV lower). Here k is in the reciprocal axes of the conventional cell. Valleys with a barrier of under 15 meV between them count as one. Where two bands cross, the interpolation can make the crossing look like a valley.", "The sums count the calculated bands' states within 1.2 eV of the band edges, with BoltzTraP2's limit on the Fermi function's argument (fd._FD_XMAX) set to 60. For the second set, our script finds the mean squared velocity at each energy in bins of 0.005 meV, on up to eight randomly shifted k-meshes.", "BoltzTraP2 interpolated the bands from 324 k-points that symmetry leaves distinct, and misses further points near the edges by about 1 meV. The crystal's lattice planes lie up to 10.5 Å apart, so each k-point near a band edge was put on a line of 12 across the zone, at right angles to those planes. As a check, the sums were repeated with lines of half as many, and with a Fourier series that is smoother from one line to the next, each time with other random shifts. That changes the given tables of Seebeck coefficients and conductivities by 4% or less, with a coefficient's size taken as at least 86 μV/K and at most 500.", "The highest power factor is sought among the dopings of 10¹⁷ to 10²¹ per cm³ that give the coefficient the carriers' own sign, and leave the Fermi level within 0.5 eV of the gap. At 600 and 900 K it is still rising at one of those limits."]}, "run_times": {"this_property": ["r²SCAN+SOC single point with band energies, 6 runs (40 atoms, 24 k-points): from 23 s (bands at 4 k-points) to 72 s (bands at 49 k-points) on 16 vCPUs (Intel Xeon), summing to 4.6 min.", "Gaussian-process model of a hybrid's correction to the bands, 3 runs: 2 s each on 4 vCPUs (Intel Xeon), summing to 6 s.", "HSE06+SOC single point with band energies, 2 runs (40 atoms, 8 k-points, light settings): 4.3 min (bands at 18 k-points) and 5.1 min (bands at 12 k-points) on 32 vCPUs (Intel Xeon).", "r²SCAN+SOC single point with band energies, 3 runs (40 atoms, 24 k-points, bands at 72 k-points): 1.8 to 5.5 min each on 16 vCPUs (Intel Xeon), summing to 12 min.", "BoltzTraP2, band interpolation and Boltzmann transport, 3 runs (40 atoms, 30 bands): from 42 s (204 irreducible k-points) to 45 s (324 irreducible k-points) on 4 vCPUs (AMD EPYC), summing to 2.2 min.", "BoltzTraP2, band interpolation and search for valleys (40 atoms, 30 bands, 114 irreducible k-points): 4 s on 4 vCPUs (AMD EPYC).", "Together these used 9.5 vCPU-hours."]}}